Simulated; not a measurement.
{"formula": "YNi5P3", "space_group": "Cmcm", "property": "plasma frequency and Fermi velocity", "method": {"name": "r²SCAN", "program": "The DFT code and BoltzTraP2 26.3.1", "known_error": "In our tests on 28 metals, its plasma frequencies missed the measured ones by 13% in the median and were mostly too high, most of all in the magnets Fe and FeSn, at 1.7 and 2.6 times the measured."}, "notes": ["BoltzTraP2 interpolated the bands from 1120 irreducible k-points. The sums over the Fermi surface are at 300 K, without spin–orbit coupling. The plasma frequency is Drude's, unscreened. All electrons are taken to have one mean free path λ, which isn't calculated. Correlations that make electrons heavier are left out."], "structure": {"cell": {"a": 3.544, "b": 11.535, "c": 11.329}, "sites": [["Y", "4c", 0, 0.16, 0.25], ["Ni", "4a", 0, 0, 0], ["Ni", "8f", 0, 0.2005, 0.5727], ["Ni", "8f", 0, 0.4508, 0.1453], ["P", "4c", 0, 0.8821, 0.25], ["P", "8f", 0, 0.3819, 0.542]], "relaxed_in": "r²SCAN", "starting_structure": "a calculated one from the Alexandria database"}, "values": {"plasma_frequency_eV": 2.61, "rms_fermi_velocity_1e5_m_per_s": 2.49, "resistivity_times_mean_free_path_1e-16_ohm_m2": 19.6, "lowest_plasma_frequency_eV": 2.49, "highest_plasma_frequency_eV": 2.69, "resistivity_times_mean_free_path_along_best_axis_1e-16_ohm_m2": 17.3, "resistivity_times_mean_free_path_along_worst_axis_1e-16_ohm_m2": 22.2}, "ground_state": {"method": "r²SCAN", "program": "dft", "energy_above_hull_meV_per_atom": 23, "magnetic_order": "none"}, "notes_on_the_results": {"notes": ["The plasma frequency is 2.69 eV along a, 2.66 along c and 2.49 along b, with a root mean square of 2.61. On their own k-mesh, these sums have 0.54 states per eV and atom at the Fermi level.", "The resistivity times λ is 17.3 × 10⁻¹⁶ Ω m² along c, 20.0 along a and 22.2 along b, with a harmonic mean of 19.6."]}, "run_times": {"this_property": ["r²SCAN single point with band energies, 8 runs (18 atoms, 192 k-points): from 18 s (bands at 68 k-points) to 40 s (bands at 560 k-points) on 16 vCPUs (AMD EPYC), summing to 4.4 min.", "BoltzTraP2, band interpolation and Boltzmann transport, 4 runs (18 atoms, 8 bands): from 4 s (68 irreducible k-points) to 11 s (1,120 irreducible k-points) on 4 vCPUs (AMD EPYC), summing to 25 s.", "Together these used 72 vCPU-minutes."]}}